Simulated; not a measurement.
{"formula": "Ca4PdAu", "space_group": "C2/c", "property": "optical response and colour of a metal", "method": {"name": "r²SCAN", "program": "dft", "known_error": "In our tests on 21 metals, its reflectance near 633 nm missed the measured one by 4 percentage points in the median, but by 19 to 28 in copper, TiN and AuAl₂, and in an earlier test by 38 in VN."}, "notes": ["The spectrum is that of independent particles, without local fields or spin–orbit coupling. The free electrons' damping isn't calculated, but taken as 0.1 eV. The transitions between bands are smeared by 0.1 eV, and their lifetimes, which would smooth peaks and dips, are left out.", "A reflectance is a flat surface's at normal incidence, and the colour is that of its mirror reflection in daylight. They and ε are means over polarisations. The film is free-standing and has that mean ε, and the sunlight is AM1.5G. The sphere is far smaller than the wavelength, and a value for a range is a mean over photon energy.", "The lowest plasmon is taken as the first energy at which ε₁ rises through zero with an ε₂ under 2, or under 5 if that zero is sharp. The strongest peak of energy loss can lie far higher. Over 8 eV ε₁ often grazes zero, so the plasmon can be many eV wide, and another zero could have counted. Its energy hasn't been tested against measurement."], "structure": {"cell": {"a": 9.405, "b": 13.646, "c": 6.676, "beta": 124.65}, "sites": [["Ca", "8f", 0.1254, 0.1785, 0.0954], ["Ca", "8f", 0.2001, 0.4417, 0.2645], ["Pd", "4e", 0, 0.0035, 0.25], ["Au", "4e", 0, 0.6349, 0.25]], "relaxed_in": "r²SCAN", "starting_structure": "a calculated one from the Alexandria database"}, "values": {"unscreened_plasma_energy_of_free_electrons_eV": 3.0, "least_unscreened_plasma_energy_over_polarisations_eV": 2.57, "polarisation_of_plasmon_and_onset": "in the direction in which the crystal conducts best", "lowest_plasmon_eV": 10.15, "interband_onset_eV": null, "reflectance_percent": {"450 nm": 56, "550 nm": 69, "633 nm": 70, "650 nm": 71}, "permittivity_at_633_nm": {"ε1": -9.9, "ε2": 8.2}, "interband_ε2": {"0.5 eV": 75, "0.75 eV": 54, "1 eV": 28, "1.25 eV": 21, "1.5 eV": 15, "2 eV": 7.6, "3 eV": 2.9, "5 eV": 3.6}, "plasmonic_quality_−ε1/ε2_at_633_nm": 1.2, "colour_CIELAB": {"L*": 86, "a*": -4, "b*": 11, "C*": 12}, "sunlight_absorbed_by_an_opaque_piece_percent": 33, "daylight_through_a_10_nm_film_percent": 51, "width_of_hyperbolic_range_eV": 0.0, "absorption_of_a_small_sphere_in_water_um2_per_um3": {"400 to 700 nm": 52, "700 to 1350 nm": 5.8}, "mean_interband_ε2_from_800_to_2500_nm": 36}, "ground_state": {"method": "r²SCAN", "program": "dft", "energy_above_hull_meV_per_atom": 18, "magnetic_order": "none"}, "notes_on_the_results": {"notes": ["The free electrons' plasma energy is 3.00 eV (3.6 at 53° from c, 2.7 at 18° from a and 2.6 along b). The plasmon is given for light polarised in the direction in which the crystal conducts best. That polarisation's ε₁ first rises through zero at 3.79 eV, but with an ε₂ of 3.2 that is too damped to count as a plasmon. With such a loss a zero counts only if its width is under a fifth of its energy, and this one's width is 3.43 eV. The lowest zero that is sharp, or has little loss, is the plasmon at 10.15 eV.", "Up to 8 eV, the mean ε₂ of the transitions between bands has a local peak of 3.9 at 5.3 eV. For light polarised in the direction in which the crystal conducts best, the ε₂ of the transitions between bands is already over 1 at 0.3 eV, the lowest energy that is looked at, so no onset is given. A clear window, in which it stays under 1 just above the plasmon, is looked for only where the plasmon lies under 5 eV.", "At 633 nm, depending on the polarisation, the reflectance runs from 67 to 73%, a contrast of 7 points by the unrounded values.", "Between 0.5 and 5 eV, a small sphere of it in water absorbs with its most prominent peak at 2.75 eV, where its cross-section for each volume is 102 μm² per μm³ and ε is −3.7 + 2.8i for the polarisation that absorbs most. The sphere's plasmon needs ε₁ near −3.5 and a small ε₂.", "From 3.45 eV to 4.44 eV, ε₁ is negative for one polarisation and positive for another, and that is the widest of several such stretches. But to count as hyperbolic it has to be larger in size than ε₂ in both, and no such range is 0.05 eV wide. Within that stretch it comes nearest at 4.21 eV, where ε is −0.56 + 3.2i along b and 0.65 + 3.7i nearly perpendicular to the bc plane."]}, "run_times": {"this_property": ["r²SCAN single point with independent-particle optics (12 atoms, 168 k-points, 84-point k-mesh for the optics, 226 bands, k·p interpolation between the k-points): 45 s on 16 vCPUs (AMD EPYC)."]}}